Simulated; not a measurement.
{"formula": "ZnV3O8", "space_group": "Iba2", "property": "Bader charges", "method": {"name": "r²SCAN+U (U = 1 eV on V), with Bader's analysis of the density", "program": "our DFT code", "known_error": "In our tests on over 100 crystals, our DFT code's and VASP's mean charges of an element differed by 0.01 e in the median, and by about 0.3 e at most, in perchlorates, where our DFT code's match a calculation with all the electrons."}, "notes": ["Sites are numbered by element in the order of the structure's list, and are given only where an element's atoms differ by 0.05 e or more.", "A Bader charge is not an oxidation state: in a salt it's usually smaller, and in an alloy it also counts how the atoms share the space.", "Our own script averages the atoms' charges, and gives any maximum of the density on a bond between two like atoms of a non-metal or metalloid to those atoms.", "The remaining notes are on the crystal's structure and ground state.", "r²SCAN+U can choose the wrong magnetic order, or give one to a crystal that really has none.", "A U can give moments to a compound with one d electron that really has none, as it does the metal SrVO₃, and VO₂, whose ions really pair."], "caution": "The crystal's structure or ground state is in some doubt; see the notes after the results.", "structure": {"cell": {"a": 9.83, "b": 14.3, "c": 8.417}, "sites": [["Zn", "8c", 0.1724, 0.1561, 0], ["V", "8c", 0.0561, 0.298, 0.6944], ["V", "8c", 0.1593, 0.1506, 0.3836], ["V", "8c", 0.1677, 0.4777, 0.189], ["O", "8c", 0.0106, 0.1105, 0.4358], ["O", "8c", 0.0179, 0.4203, 0.6838], ["O", "8c", 0.0877, 0.2335, 0.2044], ["O", "8c", 0.1451, 0.2623, 0.5319], ["O", "8c", 0.1508, 0.2733, 0.8568], ["O", "8c", 0.2277, 0.4232, 0.0289], ["O", "8c", 0.2247, 0.0815, 0.1997], ["O", "8c", 0.2176, 0.4197, 0.3449]], "relaxed_in": "r²SCAN+U (U = 1 eV on V)", "starting_structure": "a measured one from the Crystallography Open Database"}, "values": {"mean_charges_e": {"Zn": 1.46, "V": 2.28, "O": -1.04}, "charges_of_unlike_sites_e": {"V1": 2.31, "V2": 2.2, "V3": 2.32, "O1": -0.91, "O2": -1.14, "O3": -1.05, "O4": -1.07, "O5": -1.07, "O6": -0.98, "O7": -1.15, "O8": -0.92}, "mean_basin_volumes_Å3": {"Zn": 8.8, "V": 7.3, "O": 14.4}}, "ground_state": {"method": "r²SCAN+U", "program": "our DFT code", "energy_above_hull_meV_per_atom": 0, "magnetic_order": "ferromagnetic", "kind_of_order_is_decided_in_this_method": false}, "notes_on_the_results": {"notes": ["The remaining notes are on the crystal's structure and ground state.", "The magnetic order is undecided, since the lowest states are too close to rank with confidence.", "The gap depends on the order: in r²SCAN+U and on the same k-points, another state, with opposed spins and no net moment, has a gap that is 0.06 eV wider."]}, "run_times": {"this_property": ["Our DFT code, r²SCAN+U single point with Bader charges (48 atoms, 72 k-points, spin-polarised): 87 s on 16 vCPUs (AMD EPYC)."]}}